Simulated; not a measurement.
{"formula": "Rb4BaPu3O12", "space_group": "Im-3m", "property": "magnetic ground state among collinear orders", "method": {"name": "r²SCAN", "program": "dft", "known_error": "On compounds of Ce, Yb and the actinides in our tests, it told rightly whether a magnet has a net moment or is an antiferromagnet in 29 of 41, and gave moments to 30 of 43 that have no magnetic order."}, "notes": ["The moments are spins alone, and a site's is that within a sphere whose radius is about 0.4 of its atom's shortest bond.", "A label such as O1 counts that element's sites, in the structure's order.", "The values with spin–orbit coupling rest on a further run, with no atom moved and the spins started along c. All the others leave it out. A small change in an actinide's spin doesn't show that the coupling matters little.", "A partly filled 5f shell has several states in r²SCAN, and a calculation can end in one that is up to 0.1 eV per atom above the lowest, with another gap and another ranking of the magnetic orders.", "The moments on plutonium are the spins alone, without the orbital moment, which opposes the spin and is usually as large or larger. The real moments on plutonium, and their order, may be quite different, or they may vanish.", "r²SCAN puts the filled 5f levels of plutonium too high and the empty ones too low, so the real gap may be much wider than r²SCAN's, as it was by 1.5 to 2 eV in our tests of three dioxides.", "The ground state's two gaps alone don't show whether spin–orbit coupling has inverted the bands.", "With spin–orbit coupling a gap in r²SCAN is usually too narrow, unless the bands are inverted, so it needn't be nearer the real one than the gap without."], "caution": "Some of these results are doubtful; see the notes after them.", "values": {"magnetic_order": "ferromagnetic", "kind_of_order_is_decided_in_this_method": true, "net_moment_μB_per_formula_unit": 6.0, "magnetisation_T": 0.2, "site_moments_μB": {"Pu": 1.92, "O1": -0.13, "O2": -0.1}, "with_spin_orbit": {"sizes_of_spin_moments_μB": {"Pu": 1.77}, "net_spin_moment_μB_per_formula_unit": 5.64}, "without_it_on_the_same_k_points": {"sizes_of_spin_moments_μB": {"Pu": 1.92}, "net_spin_moment_μB_per_formula_unit": 6.0}, "list_of_orders": [{"order": "parallel spins", "energy_meV_per_magnetic_atom": 0}, {"order": "spins opposed in 1/6 of the Pu–Pu pairs at 4.40 Å and 1/3 at 6.22 Å", "energy_meV_per_magnetic_atom": 5.3}, {"order": "spins opposed in 1/3 of the Pu–Pu pairs at 4.40 Å and half at 6.22 Å", "energy_meV_per_magnetic_atom": 10.8}, {"order": "spins opposed in 1/3 of the Pu–Pu pairs at 4.40 Å and 2/3 at 6.22 Å", "energy_meV_per_magnetic_atom": 11.8}, {"order": "spins opposed in all of the Pu–Pu pairs at 4.40 Å and none at 6.22 Å", "energy_meV_per_magnetic_atom": 34}]}, "structure": {"cell": {"a": 8.803}, "sites": [["Rb", "8c", 0.25, 0.25, 0.25], ["Ba", "2a", 0, 0, 0], ["Pu", "6b", 0, 0.5, 0.5], ["O", "12d", 0.25, 0, 0.5], ["O", "12e", 0.2874, 0, 0]], "relaxed_in": "r²SCAN", "starting_structure": "a calculated one from the Alexandria database"}, "ground_state": {"method": "r²SCAN", "program": "dft", "energy_above_hull_meV_per_atom": 25}, "notes_on_the_results": {"notes": ["By their coarse meshes of k-points, the list's energies can be several meV off.", "The pairs that O bridges at over 140° are Pu–O–Pu at 4.40 Å (180°).", "This is the lowest state found from seven collinear starts. The list's distances and energies, per Pu, are from rougher runs with fewer k-points, on the structure relaxed from parallel spins. With the full k-points, and relaxed only where that promised a gain, the best other state of short period (spins opposed in 1/3 of the pairs at 4.40 Å and half at 6.22 Å) lies 10.6 meV per Pu higher. An order that turns over less often, as with two layers up and two down, or unevenly, as with one spin in four, lies closer to parallel spins, at +5.4 meV per Pu with the full k-points, but isn't counted as the best other state. The list leaves out further states, from +23 up."]}}